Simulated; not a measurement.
{"formula": "Ta2VTe6", "space_group": "C2/m", "property": "altermagnetism and spin splitting", "method": {"name": "r²SCAN+rVV10", "program": "dft", "known_error": "Its classing of a given order agreed with a second analysis for all 137 antiferromagnets in our tests, so it is as sure as the calculated order and structure."}, "notes": ["These values belong to the calculated collinear order, which may well not be the real one, and another order would have others.", "The values leave out spin–orbit coupling.", "The remaining notes are on the crystal's structure and ground state.", "r²SCAN+rVV10 can give a metal moments that are too large, or that the real one lacks, and can choose the wrong order."], "caution": "The crystal's structure or ground state is in some doubt; see the notes after the results.", "values": {"is_altermagnet": false, "largest_spin_moment_within_a_sphere_μB": 2.11}, "structure": {"cell": {"a": 17.636, "b": 3.711, "c": 8.206, "beta": 110.09}, "sites": [["Ta", "4i", 0.3494, 0, 0.6914], ["V", "2a", 0, 0, 0], ["Te", "4i", 0.1653, 0, 0.0711], ["Te", "4i", 0.173, 0, 0.5776], ["Te", "4i", 0.4928, 0, 0.25]], "relaxed_in": "r²SCAN+rVV10", "starting_structure": "a calculated one from the Alexandria database"}, "ground_state": {"method": "r²SCAN+rVV10", "program": "dft", "energy_above_hull_meV_per_atom": 32, "magnetic_order": "antiferromagnetic"}, "notes_on_the_results": {"notes": ["In the calculated order, spins are opposed in all of the V–V pairs at 3.71 Å. The real crystal's pattern can be another.", "It isn't an altermagnet, since a translation takes one spin's atoms to the other's, which makes the two spins' bands the same at every k-point. None of the orders that were searched is one.", "The remaining notes are on the crystal's structure and ground state.", "In its magnetic order, a distortion shifts atoms by up to 0.01 Å, which is averaged out in the structure that is given."]}}